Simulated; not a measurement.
{"formula": "Pd2Sn", "space_group": "Pnma", "property": "phonon-limited electrical resistivity", "method": {"name": "Harmonic phonons and their coupling to the electrons by linear response in PBEsol, with spin–orbit coupling, and then the Boltzmann equation, whose result our own script scales to the converged plasma energy", "program": "dft", "known_error": "In our tests on 16 heavy metals it gave 0.6 to 1.3 times the measured resistivities, and typically 0.85 times."}, "notes": ["The mesh of phonons stands for a supercell 12 Å wide. The electrons' smearing of 0.4 eV, with which the phonons were calculated, can hide a weak charge-density wave. For the sums over the Fermi surface, the phonons and their coupling were interpolated onto a much denser mesh.", "The resistivity that is given without an axis is the inverse of the conductivity's mean over directions, the mean free path is a mean too, and the plasma energy a root mean square.", "In our tests on 19 superconductors, which were without spin–orbit coupling, λ in PBEsol missed the value inferred from experiment by a factor of 1.4 on average.", "It's in PBEsol since we don't run r²SCAN's linear response with spin–orbit coupling."], "caution": "Some of these results are doubtful; see the notes after them.", "structure": {"cell": {"a": 5.701, "b": 4.335, "c": 8.16}, "sites": [["Pd", "4c", 0.0479, 0.25, 0.2079], ["Pd", "4c", 0.1718, 0.25, 0.5603], ["Sn", "4c", 0.205, 0.25, 0.8881]], "relaxed_in": "r²SCAN", "starting_structure": "a calculated one from the Materials Project"}, "values": {"resistivity_300K_microohm_cm": 20, "resistivity_by_axis_300K_microohm_cm": {"a": 21, "b": 17, "c": 24}, "resistivity_rise_300K_percent_per_K": 0.34, "resistivity_77K_microohm_cm": 4.2, "resistivity_of_8nm_wire_along_best_of_three_axes_300K_microohm_cm": 31, "current_weighted_mean_free_path_300K_nm": 7.9, "drude_lifetime_300K_fs": 11, "electronic_thermal_conductivity_by_wiedemann_franz_300K_W_per_m_K": 36, "plasma_energy_eV": 4.7, "plasma_energy_by_axis_eV": {"a": 4.6, "b": 5.1, "c": 4.3}, "root_mean_square_fermi_speed_1e6_m_per_s": 0.6, "states_of_both_spins_at_fermi_level_per_eV_per_atom": 0.39, "electron_phonon_coupling_lambda": 0.35, "transport_electron_phonon_coupling": 0.37, "phonon_energy_below_which_half_of_the_transport_coupling_lies_meV": 9.4, "phonon_energy_below_which_half_of_the_resistivity_at_77K_lies_meV": 8.7}, "ground_state": {"method": "r²SCAN", "program": "dft", "energy_above_hull_meV_per_atom": 0, "magnetic_order": "none"}, "notes_on_the_results": {"notes": ["The values aren't for the structure given, but for the one to which it relaxes again in PBEsol without spin–orbit coupling, where its volume is 2.2% smaller.", "The density of states is averaged over much less than 0.1 eV, and a mean over that range differs from it.", "In μΩ cm, the resistivity is 1207 times the transport coupling, λ_tr, over the square of the plasma energy in eV, times 0.98 for how fully 300 K excites the phonons, and times 1.01 for the rest: the current favours the states that scatter least, and the bands change within kT of the Fermi level. The rise with temperature and the value at 77 K are by Ziman's formula, which at 77 K lay 10 to 80% above the full Boltzmann equation in our tests.", "The wire is a square one along b, the best of three directions at right angles, whose walls scatter every electron diffusely. Wires in other directions may differ: in our two tests on cubic metals, they gave up to 7% more in NiAl, and about twice as much in ReO₃.", "The mean free path isn't scaled to the converged plasma energy, and its convergence with the mesh for the Fermi surface wasn't checked. With an eighth of the points on the mesh for the Fermi surface, the resistivity comes out 1% higher, and the wire's differs by under 1%. The full mesh's density of states is within 3% of the converged one. The phonons' own mesh wasn't refined. At q = (0, 0, 0.5), q = (0, 0.5, 0.5), q = (0.5, 0, 0.5) and q = (0.5, 0.5, 0.5) in the reciprocal axes of the cell that is given, where a distortion would double the primitive cell, the phonons are merely interpolated, so an instability there could be missed."]}, "run_times": {"this_property": ["PBEsol single point, 2 runs (12 atoms): 9 s (48 k-points) and 35 s (480 k-points) on 4 vCPUs (Intel Xeon).", "PBEsol relaxation (12 atoms, 210 k-points, 7 steps): 20 s on 16 vCPUs (Intel Xeon).", "PBEsol+SOC DFPT electron–phonon coupling with its ground state, Boltzmann resistivity and Eliashberg equations (12 atoms, 216 k-points, 8-point q-mesh, 4,096-point fine k- and q-mesh): 6.6 h on 60 vCPUs (Intel Xeon).", "Together these used 396 vCPU-hours."]}}